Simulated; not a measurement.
{"formula": "BaFeTeO6", "space_group": "P312", "property": "band gap", "method": {"name": "HSE06, without phonons or spin–orbit coupling, but for the values that name the coupling", "program": "dft", "known_error": "In our tests on 44 magnetic insulators of 3d metals, HSE06 missed the measured gap, mostly an edge of absorption, by 0.7 eV on average, and was usually too wide."}, "notes": ["The least direct gap is taken within one spin.", "HSE06 can hold up moments and open a false gap in a compound that is really a metal, as many with one d electron or a mixed valence are.", "That is with the moments along c, and is only an estimate, since a magnet's band edges may be other states in the two methods.", "The remaining notes are on the crystal's structure and ground state.", "r²SCAN+U can choose the wrong magnetic order, or give one to a crystal that really has none."], "caution": "The crystal's structure or ground state is in some doubt; see the notes after the results.", "values": {"band_gap_eV": 1.51, "gap_type": "indirect", "valence_top_at": "Γ", "conduction_bottom_at": "L", "least_direct_gap_eV": 1.6, "least_direct_gap_at": "L", "band_gap_with_spin_orbit_eV": 1.51, "sizes_of_the_largest_moments_within_atomic_spheres_μB": {"Fe": 3.38, "O": 0.11}}, "structure": {"cell": {"a": 5.182, "c": 5.787}, "sites": [["Ba", "1a", 0, 0, 0], ["Fe", "1d", "1/3", "2/3", 0.5], ["Te", "1f", "2/3", "1/3", 0.5], ["O", "6l", -0.0037, 0.3862, 0.6893]], "relaxed_in": "r²SCAN+U (U = 2.5 eV on Fe)", "starting_structure": "a calculated one from the Alexandria database"}, "ground_state": {"method": "r²SCAN+U", "program": "dft", "energy_above_hull_meV_per_atom": 13, "band_gap_eV": 0.41, "band_gap_with_spin_orbit_eV": 0.41, "magnetic_order": "ferromagnetic", "kind_of_order_is_decided_in_this_method": false}, "notes_on_the_results": {"notes": ["Both edges belong to the majority spin.", "Spin–orbit coupling doesn't change the gap in r²SCAN+U on this structure, and so is taken not to change HSE06's.", "The remaining notes are on the crystal's structure and ground state.", "The magnetic order is undecided, since the lowest states are too close to rank with confidence.", "A distortion to a lower symmetry strains the crystal by up to 2.6% and shifts atoms by up to 0.08 Å, which is averaged out in the structure that is given."]}, "run_times": {"this_property": ["HSE06 single point with band energies (9 atoms, 48 k-points, bands at 3 k-points, spin-polarised): 34 s on 16 vCPUs (AMD EPYC)."]}}